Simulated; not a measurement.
{"pair": "Kr–Os", "atomic_numbers": [36, 76], "series": ["Short-range repulsion between Kr and another atom", "Short-range repulsion between Os and another atom"], "about": "The energy of two neutral atoms as they're pushed together, over that of the separate atoms in the same method. It sets how an ion scatters and slows in plasma etching, sputtering and implantation. Each value is that of the lowest electronic state found with the nuclei at rest. A real collision can be too fast to stay in that state, and can eject electrons, and in a solid the neighbours change the last few eV.", "method": "All-electron calculations in PySCF, spin-unrestricted, with scalar relativity (spin-free X2C), Gaussian nuclei, density fitting and no spin–orbit coupling. The basis is Dyall's uncontracted all-electron triple-zeta one, to which we added even-tempered diffuse functions, and d and f functions in its gaps. It has no counterpoise correction. Of the functionals, r²SCAN is the main one, and only ωB97M-V has a term for dispersion.", "search": "At each distance r²SCAN searched the spins and the numbers of filled σ, π, δ and φ orbitals, in the like double-zeta basis, with real orbitals and the symmetry C2v. It moved one electron at a time, tried the neighbouring distances' configurations and orbitals, and tried opposite spins on the two atoms. The other methods ranked up to twelve of its configurations within 2 eV of its lowest, in that basis. Its own lowest few and each of theirs were then run in the triple-zeta basis, where each method gives its lowest. They all start from r²SCAN's orbitals, so they can miss a state that it puts higher or lacks, as where Hartree–Fock would part the two spins further, or slide into another of the same symmetry. No solution's stability was tested, so one may be a saddle point, and too high. For each free atom, up to eight within 2 eV were run in every method. A d-block atom was also run from every high-spin filling of its s and d orbitals, and of their hybrids. Under about 100 eV, Hartree–Fock then made a like search of its own for the pair, and gives the lower of its two results. MP2 and CCSD(T) weren't run on that search's states.", "correlated_methods": "CCSD(T) is unrestricted MP2 in the triple-zeta basis, plus the difference between CCSD(T) and MP2 in the double-zeta one, without its highest empty orbitals. For the pair it's the lowest over the configurations that are lowest in r²SCAN, ωB97M-V or MP2. A run with an amplitude over 0.6 has broken down, and isn't counted, for the pair or for an atom. CCSD(T) also needs the same Hartree–Fock determinant in both bases. So under 100 eV it isn't given where a jump in the difference between their MP2 correlation energies suggests otherwise, as at about 0.2% of points. MP2 and CCSD(T) correlate the outer 16 of the 112 electrons, and are given only at distances where a gap still lies between those and the rest. In MP2 tests of four heavy pairs that freeze shallow shells, that raised the repulsion by up to 4% at 20 to 110 eV, and by up to 16% at a few eV.", "formulas": "ZBL, Kr–C and Molière aren't calculations of this pair. They're the general screened Coulomb formulas that simulators of sputtering and implantation use, with the last two on Firsov's screening length, as in SDTrimSP's manual (Mutzke et al., report IPP 2019-02).", "numerical_checks": "A sample of 89 pairs was searched again, about twice as widely. Atoms with open d shells are the hardest to search, and there is one such atom in 39 of those pairs, and two in 14. Of the sample's 1845 distances, the second search was over 0.05 eV lower at 5 (at worst by 0.08 eV, for Mg–La at 2.2 Å, or 4% of its energy of 2.11 eV), and the first at 4 (at worst by 0.12 eV, for Br–Zr at 2 Å, or 7.1% of its energy of -1.67 eV). At 24 test geometries of 12 pairs, a much finer grid, exact integrals on the same density, and dropping fewer nearly dependent functions each moved r²SCAN's repulsion by at most 0.004 eV, and at most 0.7%.", "lab_check": "This sort of pair hasn't been checked against measurements, which we have only for pairs of noble gases. Pairs of noble gases missed our check against 26 curves of 14 pairs, which were fitted to the scattering of fast beams between 1954 and 1974, and mostly come from one review (Leonas, Sov. Phys. Usp. 15, 266 (1973)). At the middles of those curves, from 0.4 to 78 eV, r²SCAN's closest approach is off by a mean 5.4% (the mark was 5%, the signed mean is +3.7% and the worst 13%), CCSD(T)'s by 5.4% and the ZBL formula's by 9.7%. In its changes between pairs, of a mean 0.61 Å, r²SCAN is off by 21% (the mark was a third), with the right sign in 219 of the 222 over 0.1 Å.", "doubts": ["All the methods lack spin–orbit coupling, which is strong in Os. In rough tests of six pairs with W, Pt, Pb or Bi (smeared r²SCAN without spin, in the double-zeta basis), it raised the repulsion by 8 to 48% at 2 to 5 eV, and moved it by up to 5% near 35 eV, and by at most 0.6% over 200 eV. So the last few eV are probably too low, and the free atom's spin needn't be the real one's.", "Some of these results are doubtful; see the notes after them."], "free_atoms_in_r²SCAN": {"Kr": {"spin": 0, "highest_filled_level_eV": -9.65}, "Os": {"spin": 4, "highest_filled_level_eV": -5.02}}, "energies_eV": [{"distance_Å": 0.35, "r²SCAN": 9311.9, "LDA": 9290.9, "PBE0": 9306.1, "ωB97M-V": 9311.2, "Hartree–Fock": 9316.8, "ZBL": 10239.4, "Kr–C": 9245.3, "Molière": 10538.7}, {"distance_Å": 0.4, "r²SCAN": 6394.9, "LDA": 6377.2, "PBE0": 6390.7, "ωB97M-V": 6394.8, "Hartree–Fock": 6401.7, "ZBL": 7047.4, "Kr–C": 6305.2, "Molière": 7518.4}, {"distance_Å": 0.45, "r²SCAN": 4512.1, "LDA": 4497.1, "PBE0": 4509.0, "ωB97M-V": 4512.2, "Hartree–Fock": 4519.3, "ZBL": 4988.0, "Kr–C": 4416.8, "Molière": 5476.9}, {"distance_Å": 0.5, "r²SCAN": 3215.1, "LDA": 3202.4, "PBE0": 3212.7, "ωB97M-V": 3215.4, "Hartree–Fock": 3221.6, "MP2": 3216.5, "CCSD(T)": 3217.8, "ZBL": 3611.1, "Kr–C": 3163.2, "Molière": 4051.5}, {"distance_Å": 0.6, "r²SCAN": 1687.5, "LDA": 1678.8, "PBE0": 1686.1, "ωB97M-V": 1687.8, "Hartree–Fock": 1690.9, "MP2": 1686.0, "CCSD(T)": 1687.3, "ZBL": 1994.9, "Kr–C": 1710.2, "Molière": 2290.7}, {"distance_Å": 0.7, "r²SCAN": 957.8, "LDA": 951.1, "PBE0": 957.1, "ωB97M-V": 958.3, "Hartree–Fock": 961.6, "MP2": 957.0, "CCSD(T)": 958.2, "ZBL": 1161.7, "Kr–C": 975.1, "Molière": 1335.2}, {"distance_Å": 0.8, "r²SCAN": 576.7, "LDA": 571.1, "PBE0": 576.3, "ωB97M-V": 577.2, "Hartree–Fock": 581.3, "MP2": 576.8, "CCSD(T)": 577.9, "ZBL": 703.6, "Kr–C": 577.6, "Molière": 795.0}, {"distance_Å": 0.9, "r²SCAN": 358.0, "LDA": 353.2, "PBE0": 357.8, "ωB97M-V": 358.6, "Hartree–Fock": 363.1, "MP2": 358.5, "CCSD(T)": 359.6, "ZBL": 439.7, "Kr–C": 351.7, "Molière": 481.0}, {"distance_Å": 1.0, "r²SCAN": 225.6, "LDA": 221.5, "PBE0": 225.6, "ωB97M-V": 226.6, "Hartree–Fock": 231.3, "MP2": 226.1, "CCSD(T)": 227.5, "ZBL": 282.0, "Kr–C": 218.5, "Molière": 294.7}, {"distance_Å": 1.1, "r²SCAN": 142.7, "LDA": 139.1, "PBE0": 142.8, "ωB97M-V": 143.9, "Hartree–Fock": 148.5, "MP2": 143.1, "CCSD(T)": 144.4, "ZBL": 185.1, "Kr–C": 137.9, "Molière": 182.4}, {"distance_Å": 1.2, "r²SCAN": 91.47, "LDA": 88.34, "PBE0": 91.56, "ωB97M-V": 92.52, "Hartree–Fock": 96.78, "MP2": 91.54, "CCSD(T)": 92.85, "ZBL": 124.0, "Kr–C": 87.98, "Molière": 113.8}, {"distance_Å": 1.3, "r²SCAN": 59.29, "LDA": 56.52, "PBE0": 59.37, "ωB97M-V": 60.25, "Hartree–Fock": 64.25, "MP2": 59.22, "CCSD(T)": 60.44, "ZBL": 84.61, "Kr–C": 56.66, "Molière": 71.52}, {"distance_Å": 1.4, "r²SCAN": 38.75, "LDA": 36.25, "PBE0": 38.82, "ωB97M-V": 39.61, "Hartree–Fock": 43.38, "MP2": 38.62, "CCSD(T)": 39.72, "ZBL": 58.73, "Kr–C": 36.76, "Molière": 45.21}, {"distance_Å": 1.5, "r²SCAN": 25.47, "LDA": 23.23, "PBE0": 25.54, "ωB97M-V": 26.25, "Hartree–Fock": 29.77, "MP2": 25.36, "CCSD(T)": 26.31, "ZBL": 41.4, "Kr–C": 23.99, "Molière": 28.72}, {"distance_Å": 1.6, "r²SCAN": 16.87, "LDA": 14.85, "PBE0": 16.93, "ωB97M-V": 17.54, "Hartree–Fock": 20.66, "MP2": 16.78, "CCSD(T)": 17.58, "ZBL": 29.59, "Kr–C": 15.73, "Molière": 18.33}, {"distance_Å": 1.8, "r²SCAN": 7.256, "LDA": 5.749, "PBE0": 7.317, "ωB97M-V": 7.721, "Hartree–Fock": 10.13, "MP2": 7.291, "CCSD(T)": 7.844, "ZBL": 15.66, "Kr–C": 6.85, "Molière": 7.551}, {"distance_Å": 2.0, "r²SCAN": 3.358, "LDA": 1.906, "PBE0": 3.262, "ωB97M-V": 3.438, "Hartree–Fock": 5.165, "MP2": 3.601, "CCSD(T)": 3.701, "ZBL": 8.621, "Kr–C": 3.022, "Molière": 3.149}, {"distance_Å": 2.2, "r²SCAN": 1.542, "LDA": 0.608, "PBE0": 1.727, "ωB97M-V": 1.818, "Hartree–Fock": 2.858, "MP2": 1.784, "CCSD(T)": 1.963, "ZBL": 4.888, "Kr–C": 1.347, "Molière": 1.327}, {"distance_Å": 2.4, "r²SCAN": 0.663, "LDA": 0.3, "PBE0": 0.855, "ωB97M-V": 1.081, "Hartree–Fock": 1.742, "MP2": 0.919, "CCSD(T)": 1.035, "ZBL": 2.833, "Kr–C": 0.605, "Molière": 0.564}, {"distance_Å": 2.6, "r²SCAN": 0.27, "LDA": 0.014, "PBE0": 0.456, "ωB97M-V": 0.619, "Hartree–Fock": 1.143, "MP2": 0.532, "CCSD(T)": 0.595, "ZBL": 1.67, "Kr–C": 0.274, "Molière": 0.241}, {"distance_Å": 2.8, "r²SCAN": 0.093, "LDA": -0.086, "PBE0": 0.263, "ωB97M-V": 0.363, "Hartree–Fock": 0.77, "MP2": 0.324, "CCSD(T)": 0.361, "ZBL": 0.997, "Kr–C": 0.125, "Molière": 0.104}, {"distance_Å": 3.0, "r²SCAN": 0.016, "LDA": -0.115, "PBE0": 0.159, "ωB97M-V": 0.202, "Hartree–Fock": 0.516, "MP2": 0.186, "CCSD(T)": 0.217, "ZBL": 0.6, "Kr–C": 0.057, "Molière": 0.045}, {"distance_Å": 3.25, "r²SCAN": -0.024, "LDA": -0.115, "PBE0": 0.084, "ωB97M-V": 0.08, "Hartree–Fock": 0.307, "MP2": 0.076, "CCSD(T)": 0.103, "ZBL": 0.322, "Kr–C": 0.022, "Molière": 0.016}], "closest_approach": {"about": "The turning point of a head-on collision with that energy in the centre-of-mass frame, by interpolating each method's energies.", "values": [{"energy_eV": 1, "distance_Å": {"r²SCAN": 2.304, "LDA": 2.108, "PBE0": 2.354, "ωB97M-V": 2.429, "Hartree–Fock": 2.667, "MP2": 2.372, "CCSD(T)": 2.412, "ZBL": 2.799, "Kr–C": 2.274, "Molière": 2.266}, "formulas'_errors_in_%_of_r²SCAN's_distance": {"ZBL": 21.5, "Kr–C": -1.3, "Molière": -1.7}, "of_the_methods_but_Hartree–Fock": {"spread_in_%_of_r²SCAN's_distance": 13.9, "against_ZBL": "all stop the atoms closer together"}}, {"energy_eV": 3, "distance_Å": {"r²SCAN": 2.029, "LDA": 1.919, "PBE0": 2.024, "ωB97M-V": 2.039, "Hartree–Fock": 2.182, "MP2": 2.052, "CCSD(T)": 2.064, "ZBL": 2.379, "Kr–C": 2.002, "Molière": 2.011}, "formulas'_errors_in_%_of_r²SCAN's_distance": {"ZBL": 17.2, "Kr–C": -1.4, "Molière": -0.9}, "of_the_methods_but_Hartree–Fock": {"spread_in_%_of_r²SCAN's_distance": 7.1, "against_ZBL": "all stop the atoms closer together"}}, {"energy_eV": 10, "distance_Å": {"r²SCAN": 1.723, "LDA": 1.685, "PBE0": 1.725, "ωB97M-V": 1.737, "Hartree–Fock": 1.804, "MP2": 1.722, "CCSD(T)": 1.739, "ZBL": 1.949, "Kr–C": 1.709, "Molière": 1.736}, "formulas'_errors_in_%_of_r²SCAN's_distance": {"ZBL": 13.2, "Kr–C": -0.8, "Molière": 0.8}, "of_the_methods_but_Hartree–Fock": {"spread_in_%_of_r²SCAN's_distance": 3.1, "against_ZBL": "all stop the atoms closer together"}}, {"energy_eV": 30, "distance_Å": {"r²SCAN": 1.461, "LDA": 1.443, "PBE0": 1.461, "ωB97M-V": 1.467, "Hartree–Fock": 1.498, "MP2": 1.46, "CCSD(T)": 1.468, "ZBL": 1.596, "Kr–C": 1.447, "Molière": 1.49}, "formulas'_errors_in_%_of_r²SCAN's_distance": {"ZBL": 9.2, "Kr–C": -0.9, "Molière": 2.0}, "of_the_methods_but_Hartree–Fock": {"spread_in_%_of_r²SCAN's_distance": 1.7, "against_ZBL": "all stop the atoms closer together"}}, {"energy_eV": 100, "distance_Å": {"r²SCAN": 1.18, "LDA": 1.173, "PBE0": 1.18, "ωB97M-V": 1.182, "Hartree–Fock": 1.192, "MP2": 1.18, "CCSD(T)": 1.183, "ZBL": 1.256, "Kr–C": 1.171, "Molière": 1.228}, "formulas'_errors_in_%_of_r²SCAN's_distance": {"ZBL": 6.4, "Kr–C": -0.7, "Molière": 4.1}, "of_the_methods_but_Hartree–Fock": {"spread_in_%_of_r²SCAN's_distance": 0.9, "against_ZBL": "all stop the atoms closer together"}}, {"energy_eV": 300, "distance_Å": {"r²SCAN": 0.938, "LDA": 0.935, "PBE0": 0.938, "ωB97M-V": 0.939, "Hartree–Fock": 0.942, "MP2": 0.938, "CCSD(T)": 0.939, "ZBL": 0.986, "Kr–C": 0.933, "Molière": 0.996}, "formulas'_errors_in_%_of_r²SCAN's_distance": {"ZBL": 5.1, "Kr–C": -0.5, "Molière": 6.2}, "of_the_methods_but_Hartree–Fock": {"spread_in_%_of_r²SCAN's_distance": 0.5, "against_ZBL": "all stop the atoms closer together"}}, {"energy_eV": 1000, "distance_Å": {"r²SCAN": 0.692, "LDA": 0.691, "PBE0": 0.692, "ωB97M-V": 0.692, "Hartree–Fock": 0.693, "MP2": 0.692, "CCSD(T)": 0.692, "ZBL": 0.729, "Kr–C": 0.695, "Molière": 0.755}, "formulas'_errors_in_%_of_r²SCAN's_distance": {"ZBL": 5.4, "Kr–C": 0.5, "Molière": 9.2}, "of_the_methods_but_Hartree–Fock": {"spread_in_%_of_r²SCAN's_distance": 0.2, "against_ZBL": "all stop the atoms closer together"}}, {"energy_eV": 3000, "distance_Å": {"r²SCAN": 0.51, "LDA": 0.51, "PBE0": 0.51, "ωB97M-V": 0.51, "Hartree–Fock": 0.511, "MP2": 0.51, "CCSD(T)": 0.51, "ZBL": 0.53, "Kr–C": 0.508, "Molière": 0.552}, "formulas'_errors_in_%_of_r²SCAN's_distance": {"ZBL": 3.9, "Kr–C": -0.4, "Molière": 8.1}, "of_the_methods_but_Hartree–Fock": {"spread_in_%_of_r²SCAN's_distance": 0.1, "against_ZBL": "all stop the atoms closer together"}}]}, "momentum_transfer_cross_section": {"about": "The classical scattering integral of 1 − cos θ over the impact area, at that energy in the centre-of-mass frame, by our own quadrature. A calculated curve counts only where it's positive, so the pair's attraction is left out. The nuclear stopping is the energy that the moving atom loses to one at rest, integrated over the impact area, and so is that area times half its loss in a head-on collision. It's for the elements' mean masses, and leaves out electronic stopping.", "values": [{"energy_eV": 100, "area_Å²": {"r²SCAN": 4.97, "LDA": 4.91, "PBE0": 4.97, "ωB97M-V": 5.0, "Hartree–Fock": 5.1, "MP2": 4.96, "CCSD(T)": 5.0, "ZBL": 5.71, "Kr–C": 4.9, "Molière": 5.31}, "formulas'_errors_in_%_of_r²SCAN's_area": {"ZBL": 14.7, "Kr–C": -1.6, "Molière": 6.7}, "nuclear_stopping": {"Kr on Os": {"energy_in_the_laboratory_eV": 144, "eV_Å²": {"r²SCAN": 304.0, "ZBL": 349.0}}, "Os on Kr": {"energy_in_the_laboratory_eV": 327, "eV_Å²": {"r²SCAN": 691.0, "ZBL": 792.0}}}}, {"energy_eV": 300, "area_Å²": {"r²SCAN": 3.23, "LDA": 3.21, "PBE0": 3.23, "ωB97M-V": 3.24, "Hartree–Fock": 3.27, "MP2": 3.23, "CCSD(T)": 3.24, "ZBL": 3.58, "Kr–C": 3.19, "Molière": 3.59}, "formulas'_errors_in_%_of_r²SCAN's_area": {"ZBL": 10.8, "Kr–C": -1.3, "Molière": 10.9}, "nuclear_stopping": {"Kr on Os": {"energy_in_the_laboratory_eV": 432, "eV_Å²": {"r²SCAN": 593.0, "ZBL": 658.0}}, "Os on Kr": {"energy_in_the_laboratory_eV": 981, "eV_Å²": {"r²SCAN": 1350.0, "ZBL": 1490.0}}}}, {"energy_eV": 1000, "area_Å²": {"r²SCAN": 1.83, "LDA": 1.83, "PBE0": 1.83, "ωB97M-V": 1.83, "Hartree–Fock": 1.84, "MP2": 1.83, "CCSD(T)": 1.83, "ZBL": 2.02, "Kr–C": 1.84, "Molière": 2.14}, "formulas'_errors_in_%_of_r²SCAN's_area": {"ZBL": 10.4, "Kr–C": 0.2, "Molière": 17.0}, "nuclear_stopping": {"Kr on Os": {"energy_in_the_laboratory_eV": 1441, "eV_Å²": {"r²SCAN": 1120.0, "ZBL": 1240.0}}, "Os on Kr": {"energy_in_the_laboratory_eV": 3270, "eV_Å²": {"r²SCAN": 2540.0, "ZBL": 2810.0}}}}, {"energy_eV": 3000, "area_Å²": {"r²SCAN": 1.01, "LDA": 1.01, "PBE0": 1.01, "ωB97M-V": 1.01, "Hartree–Fock": 1.01, "MP2": 1.01, "CCSD(T)": 1.01, "ZBL": 1.11, "Kr–C": 1.02, "Molière": 1.21}, "formulas'_errors_in_%_of_r²SCAN's_area": {"ZBL": 9.6, "Kr–C": 0.4, "Molière": 19.2}, "nuclear_stopping": {"Kr on Os": {"energy_in_the_laboratory_eV": 4322, "eV_Å²": {"r²SCAN": 1860.0, "ZBL": 2040.0}}, "Os on Kr": {"energy_in_the_laboratory_eV": 9810, "eV_Å²": {"r²SCAN": 4220.0, "ZBL": 4620.0}}}}]}, "electronic_states": {"about": "In r²SCAN. The screening is the energy as a share of the bare nuclei's repulsion. The spin is the excess of electrons with one spin over those with the other, or 2S. Where S² is well over S(S + 1), the determinant mixes several spin states, and its spin needn't be the true ground state's. Other methods' spins are given where their lowest configuration's differs. A dipole is positive if the second atom's end is. The next configuration's energy is over the lowest's, and is given only where one that was run lies within 1 eV. It has to differ in its numbers of σ, π, δ or φ electrons, or of doubly filled orbitals.", "values": [{"distance_Å": 0.35, "screening": 0.0827, "electrons": "40 σ, 47 π, 21 δ, 4 φ", "spin": 2, "S²": 2.05, "highest_filled_level_eV": -3.35, "dipole_D": -2.49, "spin_in_other_methods": {"LDA": 0, "PBE0": 0, "ωB97M-V": 0, "Hartree–Fock": 0}, "next_configuration_eV": 0.2, "starts_tried": 17}, {"distance_Å": 0.4, "screening": 0.0649, "electrons": "40 σ, 48 π, 20 δ, 4 φ", "spin": 0, "S²": 0.0, "highest_filled_level_eV": -4.95, "dipole_D": -1.46, "starts_tried": 11}, {"distance_Å": 0.45, "screening": 0.0515, "electrons": "40 σ, 48 π, 20 δ, 4 φ", "spin": 0, "S²": 0.0, "highest_filled_level_eV": -5.93, "dipole_D": -1.01, "starts_tried": 9}, {"distance_Å": 0.5, "screening": 0.0408, "electrons": "40 σ, 48 π, 20 δ, 4 φ", "spin": 0, "S²": 0.0, "highest_filled_level_eV": -5.91, "dipole_D": -3.04, "starts_tried": 7}, {"distance_Å": 0.6, "screening": 0.0257, "electrons": "40 σ, 48 π, 20 δ, 4 φ", "spin": 0, "S²": 0.0, "highest_filled_level_eV": -5.75, "dipole_D": -2.37, "starts_tried": 6}, {"distance_Å": 0.7, "screening": 0.017, "electrons": "40 σ, 48 π, 20 δ, 4 φ", "spin": 0, "S²": 0.0, "highest_filled_level_eV": -5.74, "dipole_D": -1.91, "starts_tried": 5}, {"distance_Å": 0.8, "screening": 0.0117, "electrons": "40 σ, 48 π, 20 δ, 4 φ", "spin": 0, "S²": 0.0, "highest_filled_level_eV": -5.78, "dipole_D": -1.34, "starts_tried": 8}, {"distance_Å": 0.9, "screening": 0.00818, "electrons": "40 σ, 48 π, 20 δ, 4 φ", "spin": 0, "S²": 0.0, "highest_filled_level_eV": -5.64, "dipole_D": -0.44, "next_configuration_eV": 0.99, "starts_tried": 10}, {"distance_Å": 1.0, "screening": 0.00573, "electrons": "41 σ, 47 π, 20 δ, 4 φ", "spin": 2, "S²": 2.01, "highest_filled_level_eV": -4.83, "dipole_D": -0.91, "next_configuration_eV": 0.09, "starts_tried": 14}, {"distance_Å": 1.1, "screening": 0.00398, "electrons": "42 σ, 46 π, 20 δ, 4 φ", "spin": 2, "S²": 2.01, "highest_filled_level_eV": -5.25, "dipole_D": -0.71, "next_configuration_eV": 0.92, "starts_tried": 11}, {"distance_Å": 1.2, "screening": 0.00279, "electrons": "42 σ, 46 π, 20 δ, 4 φ", "spin": 2, "S²": 2.01, "highest_filled_level_eV": -5.06, "dipole_D": -0.29, "next_configuration_eV": 0.94, "starts_tried": 16}, {"distance_Å": 1.3, "screening": 0.00196, "electrons": "42 σ, 46 π, 20 δ, 4 φ", "spin": 2, "S²": 2.01, "highest_filled_level_eV": -5.0, "dipole_D": -0.14, "next_configuration_eV": 0.97, "starts_tried": 16}, {"distance_Å": 1.4, "screening": 0.00138, "electrons": "42 σ, 46 π, 20 δ, 4 φ", "spin": 2, "S²": 2.01, "highest_filled_level_eV": -4.83, "dipole_D": -0.2, "starts_tried": 18}, {"distance_Å": 1.5, "screening": 0.00097, "electrons": "42 σ, 46 π, 20 δ, 4 φ", "spin": 2, "S²": 2.02, "highest_filled_level_eV": -4.31, "dipole_D": -0.39, "next_configuration_eV": 0.49, "starts_tried": 19}, {"distance_Å": 1.6, "screening": 0.000685, "electrons": "42 σ, 46 π, 20 δ, 4 φ", "spin": 2, "S²": 2.02, "highest_filled_level_eV": -3.92, "dipole_D": -0.64, "next_configuration_eV": 0.06, "starts_tried": 18}, {"distance_Å": 1.8, "screening": 0.000332, "electrons": "42 σ, 47 π, 19 δ, 4 φ", "spin": 2, "S²": 2.01, "highest_filled_level_eV": -4.09, "dipole_D": -0.77, "spin_in_other_methods": {"Hartree–Fock": 4}, "next_configuration_eV": 0.31, "starts_tried": 19}, {"distance_Å": 2.0, "screening": 0.00017, "electrons": "42 σ, 47 π, 19 δ, 4 φ", "spin": 2, "S²": 2.14, "highest_filled_level_eV": -4.11, "dipole_D": -1.53, "spin_in_other_methods": {"Hartree–Fock": 4}, "next_configuration_eV": 0.01, "starts_tried": 21}, {"distance_Å": 2.2, "screening": 8.61e-05, "electrons": "43 σ, 46 π, 19 δ, 4 φ", "spin": 4, "S²": 6.01, "highest_filled_level_eV": -4.56, "dipole_D": -3.49, "spin_in_other_methods": {"LDA": 2, "ωB97M-V": 2}, "next_configuration_eV": 0.24, "starts_tried": 24}, {"distance_Å": 2.4, "screening": 4.04e-05, "electrons": "43 σ, 46 π, 19 δ, 4 φ", "spin": 4, "S²": 6.01, "highest_filled_level_eV": -4.42, "dipole_D": -3.03, "next_configuration_eV": 0.2, "starts_tried": 23}, {"distance_Å": 2.6, "screening": 1.78e-05, "electrons": "43 σ, 46 π, 19 δ, 4 φ", "spin": 4, "S²": 6.01, "highest_filled_level_eV": -4.41, "dipole_D": -2.53, "next_configuration_eV": 0.19, "starts_tried": 22}, {"distance_Å": 2.8, "screening": 6.64e-06, "electrons": "43 σ, 46 π, 19 δ, 4 φ", "spin": 4, "S²": 6.01, "highest_filled_level_eV": -4.49, "dipole_D": -2.03, "next_configuration_eV": 0.19, "starts_tried": 23}, {"distance_Å": 3.0, "screening": 1.18e-06, "electrons": "43 σ, 46 π, 19 δ, 4 φ", "spin": 4, "S²": 6.01, "highest_filled_level_eV": -4.6, "dipole_D": -1.56, "next_configuration_eV": 0.19, "starts_tried": 22}, {"distance_Å": 3.25, "screening": -1.94e-06, "electrons": "43 σ, 46 π, 19 δ, 4 φ", "spin": 4, "S²": 6.02, "highest_filled_level_eV": -4.74, "dipole_D": -1.07, "next_configuration_eV": 0.13, "starts_tried": 23}]}, "convergence_with_the_basis": [{"distance_Å": 0.5, "r²SCAN_eV": {"double_zeta": 3240.2, "triple_zeta": 3215.1, "quadruple_zeta": 3211.3}, "triple_over_quadruple_in_%": 0.1}, {"distance_Å": 0.9, "r²SCAN_eV": {"double_zeta": 361.6, "triple_zeta": 358.0, "quadruple_zeta": 355.9}, "triple_over_quadruple_in_%": 0.6}, {"distance_Å": 1.5, "r²SCAN_eV": {"double_zeta": 25.98, "triple_zeta": 25.47, "quadruple_zeta": 25.28}, "triple_over_quadruple_in_%": 0.8}, {"distance_Å": 2.0, "r²SCAN_eV": {"double_zeta": 3.409, "triple_zeta": 3.358, "quadruple_zeta": 3.312}, "triple_over_quadruple_in_%": 1.4}], "against_VASP": {"about": "How close VASP's PAW files can come. These are other runs than those above: r²SCAN without spin and with Fermi smearing of 0.3 eV, for the pair and its atoms, so that both codes treat spin and occupations alike. The values are free energies. VASP had its PBE-made files, a cubic box of 11 Å and the stated cutoff. Its error is against PySCF with all electrons, and includes those of its frozen cores, its overlapping spheres, its cutoff and its box, and that of PySCF's basis. The box's reached 3.5% in tests with Cs, at 3 eV. VASP's error is given as a percentage only where the all-electron repulsion is over 3 eV. A null is a run that didn't converge or finish, as VASP's may not where its spheres overlap far.", "values": [{"distance_Å": 1.1, "all_electrons_eV": 141.0, "VASP_eV": {"Kr and Os at 400 eV": 118.0, "Kr and Os_pv at 400 eV": 138.6, "Kr_GW and Os_sv_GW at 900 eV": 130.5}, "error_in_%": {"Kr and Os at 400 eV": -16.3, "Kr and Os_pv at 400 eV": -1.7, "Kr_GW and Os_sv_GW at 900 eV": -7.4}}, {"distance_Å": 1.2, "all_electrons_eV": 89.76, "VASP_eV": {"Kr and Os at 400 eV": 83.61, "Kr and Os_pv at 400 eV": 94.4, "Kr_GW and Os_sv_GW at 900 eV": 85.3}, "error_in_%": {"Kr and Os at 400 eV": -6.9, "Kr and Os_pv at 400 eV": 5.2, "Kr_GW and Os_sv_GW at 900 eV": -5.0}}, {"distance_Å": 1.3, "all_electrons_eV": 57.61, "VASP_eV": {"Kr and Os at 400 eV": 57.8, "Kr and Os_pv at 400 eV": 63.13, "Kr_GW and Os_sv_GW at 900 eV": 55.79}, "error_in_%": {"Kr and Os at 400 eV": 0.3, "Kr and Os_pv at 400 eV": 9.6, "Kr_GW and Os_sv_GW at 900 eV": -3.2}}, {"distance_Å": 1.4, "all_electrons_eV": 37.07, "VASP_eV": {"Kr and Os at 400 eV": 38.95, "Kr and Os_pv at 400 eV": 41.38, "Kr_GW and Os_sv_GW at 900 eV": 36.37}, "error_in_%": {"Kr and Os at 400 eV": 5.1, "Kr and Os_pv at 400 eV": 11.6, "Kr_GW and Os_sv_GW at 900 eV": -1.9}}, {"distance_Å": 1.5, "all_electrons_eV": 23.73, "VASP_eV": {"Kr and Os at 400 eV": 25.57, "Kr and Os_pv at 400 eV": 26.54, "Kr_GW and Os_sv_GW at 900 eV": 23.5}, "error_in_%": {"Kr and Os at 400 eV": 7.8, "Kr and Os_pv at 400 eV": 11.9, "Kr_GW and Os_sv_GW at 900 eV": -1.0}}, {"distance_Å": 1.6, "all_electrons_eV": 14.99, "VASP_eV": {"Kr and Os at 400 eV": 16.32, "Kr and Os_pv at 400 eV": 16.64, "Kr_GW and Os_sv_GW at 900 eV": 14.96}, "error_in_%": {"Kr and Os at 400 eV": 8.9, "Kr and Os_pv at 400 eV": 11.0, "Kr_GW and Os_sv_GW at 900 eV": -0.2}}, {"distance_Å": 1.8, "all_electrons_eV": 5.551, "VASP_eV": {"Kr and Os at 400 eV": 6.056, "Kr and Os_pv at 400 eV": 6.045, "Kr_GW and Os_sv_GW at 900 eV": 5.591}, "error_in_%": {"Kr and Os at 400 eV": 9.1, "Kr and Os_pv at 400 eV": 8.9, "Kr_GW and Os_sv_GW at 900 eV": 0.7}}, {"distance_Å": 2.0, "all_electrons_eV": 1.706, "VASP_eV": {"Kr and Os at 400 eV": 1.888, "Kr and Os_pv at 400 eV": 1.87, "Kr_GW and Os_sv_GW at 900 eV": 1.713}}, {"distance_Å": 2.2, "all_electrons_eV": 0.337, "VASP_eV": {"Kr and Os at 400 eV": 0.407, "Kr and Os_pv at 400 eV": 0.408, "Kr_GW and Os_sv_GW at 900 eV": 0.325}}, {"distance_Å": 2.4, "all_electrons_eV": -0.025, "VASP_eV": {"Kr and Os at 400 eV": 0.002, "Kr and Os_pv at 400 eV": 0.016, "Kr_GW and Os_sv_GW at 900 eV": -0.039}}]}, "notes_on_the_results": {"doubts": ["At 2 Å a coupled-cluster amplitude is over 0.25, so one determinant describes the pair poorly, and MP2 and CCSD(T) are less sure there."]}, "run_times": ["a free atom's levels in PySCF, in r²SCAN and then Hartree–Fock, to choose its frozen core, 2 runs (1 atoms): 3 to 20 s each on 16 vCPUs (AMD EPYC, Intel Xeon).", "all-electron runs of a free atom in PySCF: a search of its configurations in r²SCAN, and then LDA, PBE0, ωB97M-V, Hartree–Fock, MP2 and CCSD(T), 2 runs (1 atoms): 44 to 340 s each on 16 vCPUs (Intel Xeon).", "all-electron runs of the pair at each distance in PySCF: a search of its configurations in r²SCAN, and then LDA, PBE0, ωB97M-V, Hartree–Fock, MP2 and CCSD(T) (2 atoms): 7,776 s on 32 vCPUs (AMD EPYC).", "a search of the pair's configurations, in all-electron Hartree–Fock in PySCF (2 atoms): 5,311 s on 32 vCPUs (AMD EPYC).", "all-electron runs of a free atom in PySCF, from each high-spin filling of its s and d orbitals: r²SCAN, LDA, PBE0, ωB97M-V, Hartree–Fock, MP2 and CCSD(T) (1 atoms): 631 s on 16 vCPUs (AMD EPYC).", "all-electron r²SCAN single points without spin in PySCF, of the pair and its atoms (2 atoms): 257 s on 16 vCPUs (AMD EPYC)."]}